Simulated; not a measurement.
{"subject": "Segregation of H as an interstitial to the coincidence interface of Si-terminated CoSi2(111) with two sheets of graphene", "series": ["Guests as interstitials at the coincidence interface of Si-terminated CoSi2(111) with two sheets of graphene, in which the guest changes", "H as an interstitial at the interfaces of CoSi2 (fluorite), in which the other material or the faces that meet changes"], "method": "Plane-wave PAW r²SCAN+rVV10, at a cutoff of 510 eV, with no spin–orbit coupling, zero-point energy or entropy. The periodic cell has 192 sites and one guest for every 1.10 nm² of the interface, 11.3 Å from its images. Its size is fixed, and its second interface, whose atoms are held, is 13.9 Å away across the CoSi2. The learned potential PET-MAD proposed forms at the interface from 60 starts. r²SCAN+rVV10 relaxed 7 of those forms, mostly the likeliest to be lowest. The perfect crystal, in a cell of 96 sites, was searched likewise. Throughout, the perfect crystal included, the guest is an added atom. It may prefer another sort of site, which isn't compared here. A guest beside a vacancy wasn't tried, and a large one may lie lower there. Nor was it tried on the sites of the C or inside that, where it may lie lower. Relaxations ran to 0.015 eV/Å, looser than the program's default, on 4 k-points with a Gaussian smearing of 0.25 eV. Each energy is a single point on 27 k-points, at a smearing of 0.15 eV, with a search for lower electronic states, extrapolated to no smearing. In those the program solves a few k-points and interpolates to the rest, which isn't its default, and the search's trials take a coarser mesh. The other cells' meshes are about as dense. The other methods are such single points on r²SCAN+rVV10's lowest structures, scaled to their own volume of CoSi2: rev-vdW-DF2 (480 eV, lengths × 1.0081) and RPBE+D4 (480 eV, lengths × 0.994). Neighbours are an element's atoms up to 1.25 times as far as its nearest. A segregation energy is a form's energy less that of the guest's lowest form in the perfect crystal, so a negative one means that the interface binds it. Whether the guest would dissolve or precipitate isn't tested.", "known_errors": "In our tests on 6 cases at interfaces, twice the area moved the lowest segregation energy by 0.04 eV on average (8% of the mean size, and at most 0.11 eV), and the change in the work of separation by 0.07 eV on average (8% of the mean size, and at most 0.18 eV). Harder searches on other potentials found a form over 0.05 eV lower, in the bulk or at the interface, in none of 20 random cases, and on the faces in 4 of 20. None of those tests had a compound wire or SiO2. An added guest in a conducting compound has many forms. ", "lab_check": "Too few measurements could be compared to pass or fail our segregation energies at interfaces. Against the only one, a loosely measured enthalpy at Al's interface with Al₂O₃, r²SCAN bound the guest too weakly, by 57% of the measured size.", "clean_interface": {"method": "r²SCAN+rVV10", "surface_cells_of_wire_and_partner": [3, 7], "angle_between_their_shortest_lattice_vectors_deg": 10.9, "wire_strain_percent": 0, "partner_principal_strains_percent": [0.1, 0.1], "wire_thickness_A": 13.9, "partner_thickness_A": 6.7, "wire_atoms_in_a_full_layer": 27, "wire_atoms_added_at_the_interface": 0, "wires_outer_layers": [{"atoms": 27, "spacing_from_the_partners_first_layer_A": 4.1}], "pairs_across_the_interface": {"Co-C": {"shortest_A": 4.15}, "Si-C": {"shortest_A": 3.4}}, "a_layer_of_the_wire": "It has 3 planes, over which its values are means. The outermost plane is 3.41 Å from the partner's first layer.", "work_of_separation_J_m2": 0.4, "work_of_parting_one_layer_within_the_wire_J_m2": 3.67, "found_by": "learned potentials' searches over translations and the number of the wire's formula units, with the lowest forms relaxed in r²SCAN+rVV10. The orientation and termination were chosen, and the interface was kept sharp."}, "in_the_perfect_crystal": [{"form": "interstitial", "r²SCAN+rVV10": {"nearest_site_of_the_clean_cell_A": 1.56, "guest_to_neighbours_A": {"Co": [1.45], "Si": [1.99, 1.99, 1.99, 2.0]}, "guest_Voronoi_volume_A3": 8.6, "largest_move_of_the_host_A": 0.11, "guest_Bader_charge_e": -0.3, "guest_Hirshfeld_moment_muB": 0.0}, "rev-vdW-DF2": {"guest_Hirshfeld_moment_muB": 0.0}, "RPBE+D4": {"guest_Hirshfeld_moment_muB": 0.0}}], "at_the_interface": [{"form": "interstitial, 0.9 Å from the plane", "such_places_per_nm2": 8.2, "r²SCAN+rVV10": {"nearest_site_of_the_clean_cell_A": 1.64, "guest_to_neighbours_A": {"Co": [1.58], "Si": [1.73]}, "guest_Voronoi_volume_A3": 14.7, "largest_move_of_the_host_A": 0.1, "guest_Bader_charge_e": -0.45, "guest_Hirshfeld_moment_muB": 0.0, "segregation_energy_eV": -1.4}, "rev-vdW-DF2": {"guest_Hirshfeld_moment_muB": 0.0}, "RPBE+D4": {"guest_Hirshfeld_moment_muB": 0.0}}, {"form": "interstitial, 0.9 Å from the plane", "such_places_per_nm2": 8.2, "r²SCAN+rVV10": {"nearest_site_of_the_clean_cell_A": 1.64, "guest_to_neighbours_A": {"Co": [1.58], "Si": [1.73]}, "guest_Voronoi_volume_A3": 15.1, "largest_move_of_the_host_A": 0.07, "guest_Bader_charge_e": -0.44, "guest_Hirshfeld_moment_muB": 0.0, "segregation_energy_eV": -1.38}}, {"form": "interstitial, 0.9 Å from the plane", "such_places_per_nm2": 8.2, "r²SCAN+rVV10": {"nearest_site_of_the_clean_cell_A": 1.64, "guest_to_neighbours_A": {"Co": [1.58], "Si": [1.73]}, "guest_Voronoi_volume_A3": 15.0, "largest_move_of_the_host_A": 0.09, "guest_Bader_charge_e": -0.44, "guest_Hirshfeld_moment_muB": 0.0, "segregation_energy_eV": -1.38}}, {"form": "interstitial, 0.3 Å from the plane", "such_places_per_nm2": 2.73, "r²SCAN+rVV10": {"nearest_site_of_the_clean_cell_A": 1.38, "guest_to_neighbours_A": {"Si": [1.47]}, "guest_Voronoi_volume_A3": 17.7, "largest_move_of_the_host_A": 0.1, "guest_Bader_charge_e": -0.63, "guest_Hirshfeld_moment_muB": 0.0, "segregation_energy_eV": -0.79}}, {"form": "interstitial, 0.3 Å from the plane", "such_places_per_nm2": 2.73, "r²SCAN+rVV10": {"nearest_site_of_the_clean_cell_A": 1.36, "guest_to_neighbours_A": {"Si": [1.48]}, "guest_Voronoi_volume_A3": 18.2, "largest_move_of_the_host_A": 0.12, "guest_Bader_charge_e": -0.62, "guest_Hirshfeld_moment_muB": 0.0, "segregation_energy_eV": -0.75}}], "lowest_form": {"segregation_energy_eV": {"r²SCAN+rVV10": -1.4, "rev-vdW-DF2": -1.25, "RPBE+D4": -1.28}, "agreement": "The methods agree on the sign. In r²SCAN+rVV10, rev-vdW-DF2 and RPBE+D4 the interface binds the guest. They span 0.15 eV, or 11% of the largest."}, "cohesion": {"method": "The cell is parted between its two materials by 13 Å of vacuum, with a dipole correction, and relaxed. The change in the work of separation is the guest's energy on the faces less that in its lowest form at the interface (Rice and Wang's measure), so a positive one strengthens it and a negative one embrittles it. This is ideal brittle parting, with no plasticity, and it matters only as far as the guest gathers there. r²SCAN+rVV10 relaxed 3 of the potential's forms on the faces. The two materials stay joined at the cell's second interface.", "lab_check": "This sort missed its lab check, of the sign of a guest's effect on adhesion. With the guest in the lowest form that counted on either face, r²SCAN (in some cases r²SCAN+rVV10) had the right sign in 12 of 13 cases where it lowers a measured adhesion, and in 6 of 11 where it raises one (3 of 11 before we found values on oxides' faces unsound, and stopped counting them). With the guest kept on the wire's face those were 9 of 13 and 9 of 11. Most of the measurements are loose, and a bare face can be far more reactive than a real one.", "with_the_guest_on_the_face_of_the_wire": {"form": "added, 0.8 Å beyond the outermost plane of the face of CoSi2", "r²SCAN+rVV10": {"guest_to_neighbours_A": {"Co": [1.59], "Si": [1.72]}, "largest_move_of_the_host_A": 0.09, "guest_Bader_charge_e": -0.44, "guest_Hirshfeld_moment_muB": 0.0, "change_in_work_function_eV": -0.07, "segregation_energy_eV": -1.39}, "rev-vdW-DF2": {"guest_Hirshfeld_moment_muB": 0.0}, "RPBE+D4": {"guest_Hirshfeld_moment_muB": 0.0}, "change_in_work_of_separation_eV_per_guest": {"r²SCAN+rVV10": 0.01, "rev-vdW-DF2": 0.01, "RPBE+D4": -0.01}, "at_this_coverage": {"r²SCAN+rVV10": {"J_m2": 0.0, "percent_of_the_clean_work": 0.4}}, "agreement": "In r²SCAN+rVV10, rev-vdW-DF2 and RPBE+D4 the value is within 0.05 eV of zero."}, "with_the_guest_on_the_face_of_the_other_material": {"form": "added, 1.6 Å beyond the outermost plane of the face of C", "r²SCAN+rVV10": {"guest_to_neighbours_A": {"C": [1.12]}, "largest_move_of_the_host_A": 0.5, "guest_Bader_charge_e": 0.04, "guest_Hirshfeld_moment_muB": 0.06, "change_in_work_function_eV": -0.21, "segregation_energy_eV": 0.61}, "rev-vdW-DF2": {"guest_Hirshfeld_moment_muB": 0.0}, "RPBE+D4": {"guest_Hirshfeld_moment_muB": 0.03}, "change_in_work_of_separation_eV_per_guest": {"r²SCAN+rVV10": 2.01, "rev-vdW-DF2": 1.86, "RPBE+D4": 2.04}, "at_this_coverage": {"r²SCAN+rVV10": {"J_m2": 0.29, "percent_of_the_clean_work": 73.3}}, "agreement": "The methods agree on the sign. In r²SCAN+rVV10, rev-vdW-DF2 and RPBE+D4 it raises the work of this parting, which isn't the easiest. They span 0.18 eV, or 9% of the largest."}}, "structure": {"about": "The lowest form at the interface, relaxed in r²SCAN+rVV10, in Å, from the guest outwards. The interface is normal to z.", "cell": [[5.63, 9.751, 0.0], [-11.259, 0.0, 0.0], [0.0, 0.0, 20.642]], "atoms": "H 0.00 0.00 0.00; Co -0.62 0.35 -1.41; Si 1.30 -0.75 -0.85; Si -0.63 2.56 -0.87; Si -2.53 -0.74 -0.87; C -0.14 -1.24 2.57; C -1.21 -0.31 2.58; C 1.20 -0.77 2.57; C -0.95 1.08 2.58; Si 1.26 1.43 -2.27; Si -0.61 -1.81 -2.26; C 1.47 0.62 2.57; C 0.39 1.55 2.57; Co 3.13 0.34 -1.51; Co 1.26 -2.89 -1.51; Si -2.48 1.43 -2.25; C -0.41 -2.63 2.57; C -2.55 -0.77 2.57; Si -0.62 0.36 -3.76; C 2.27 -1.70 2.57; C -2.02 2.01 2.57; C 2.81 1.08 2.57; C 0.66 2.94 2.57; Co 1.26 3.59 -1.50; Co -2.49 -2.89 -1.50; Si 3.14 2.52 -0.86; Si -0.61 -3.99 -0.87; Si 3.16 -1.83 -2.29; C -1.75 -3.10 2.57; C -2.82 -2.17 2.57; C 0.66 -3.56 2.57; C -3.63 0.16 2.57; C 2.00 -3.10 2.57; C -3.36 1.55 2.56; C 3.61 -1.24 2.57; C -1.75 3.41 2.57; Co -2.50 3.60 -1.51; Co -4.37 0.36 -1.51; C 3.88 0.15 2.57; C -0.41 3.87 2.57; C 3.08 2.48 2.57; C 2.00 3.41 2.57; Si 3.14 0.35 -3.79; Si 1.26 -2.90 -3.79; Co 1.25 1.43 -4.56; Co -0.61 -1.81 -4.55; Si 5.01 -0.74 -0.86; Si 3.14 -3.98 -0.86; Si -0.62 4.69 -2.27; Si -4.37 -1.82 -2.27; Si 1.26 3.60 -3.79; Si -2.49 -2.90 -3.79; Co -2.48 1.43 -4.56; Si 1.26 -0.73 -5.30; C -2.02 -4.49 2.56; C -4.16 -2.63 2.56; C -4.97 -0.31 2.56; C 3.08 -4.02 2.57; Si 5.01 1.43 -2.27; C -2.82 4.33 2.57; Si -2.49 3.60 -3.79; Si -4.37 0.35 -3.79; Co 3.14 -1.81 -4.58; C 5.22 0.62 2.56; C 4.42 2.94 2.56; C 2.27 4.80 2.56; Si -2.49 -0.73 -5.30; Si -0.61 2.52 -5.30; C 0.20 0.21 5.92; Si -4.37 -3.98 -0.85; C -1.14 -0.25 5.91; C -5.23 -1.70 2.56; Si 3.13 4.69 -2.26; C 1.27 -0.71 5.92; C 0.47 1.61 5.92; C -1.41 -1.64 5.92; C -2.21 0.68 5.92; Co 5.01 3.60 -1.51; C 1.01 -2.11 5.92; C 5.49 2.01 2.56; C -0.33 -2.57 5.92; C -0.60 2.54 5.92; C 2.61 -0.25 5.92; C -4.43 -4.02 2.56; C 1.81 2.07 5.92; C -1.94 2.07 5.92; Co -0.61 4.68 -4.57; Co -4.37 -1.81 -4.57; Si 3.13 2.52 -5.30; Si -0.62 -3.97 -5.30; C 2.88 1.14 5.91; C -2.75 -2.11 5.91; C 4.68 4.33 2.56; C -3.55 0.21 5.91; Co 5.01 1.44 -4.57; C 2.08 -3.04 5.91; Co -6.24 -2.90 -1.52; C 3.69 -1.18 5.92; C -0.33 3.93 5.92; Si -0.60 -1.80 -6.86; Si 1.27 1.45 -6.86; C -3.82 -1.18 5.92; C -0.60 -3.96 5.92; C 2.08 3.46 5.91; Si 5.01 3.60 -3.80; Co 3.14 4.69 -4.56; C -3.01 3.00 5.92; C 3.42 -2.57 5.92; Si 3.14 -3.98 -5.30; Si 5.02 -0.73 -5.31; Si 6.88 2.52 -0.85; C -6.57 -2.17 2.57; Si -2.48 1.45 -6.86; C 1.01 4.39 5.92; C 4.22 1.61 5.92; C -3.01 -3.50 5.92; C -4.62 1.14 5.92; C 1.81 -4.43 5.92; C -1.94 -4.43 5.92; C 6.83 2.48 2.56; Co 1.27 -0.72 -7.60; C -5.77 -4.49 2.56; Si 3.15 -1.80 -6.87; C -1.41 4.86 5.92; C 5.03 -0.71 5.92; C -2.75 4.39 5.91; Si -6.24 -2.90 -3.80; C 3.42 3.93 5.92; Si -4.37 -3.98 -5.31; C 5.30 0.68 5.92; C 4.49 3.00 5.91; C -5.16 -1.64 5.92; Co -2.48 -0.72 -7.60; Co -0.60 2.53 -7.60; C 6.02 4.80 2.56; C -6.84 -3.56 2.57; Si -4.36 -1.80 -6.87; Si -0.60 4.70 -6.87; C -4.36 -3.96 5.92; Si -0.60 0.37 -8.37; C 7.10 3.87 2.56; C -5.43 -3.04 5.92; Co -0.60 -3.97 -7.60; Co 3.15 2.53 -7.60; Si 5.03 1.45 -6.87; Si 6.89 4.69 -2.27; Si 3.15 4.70 -6.87; Si 1.27 -2.88 -8.38; Si 3.15 0.37 -8.38; C 5.83 3.46 5.92; Si 6.90 2.52 -5.29; Co 3.15 -3.97 -7.60; Co 5.03 -0.72 -7.61; Si -2.48 -2.88 -8.38; Si 1.27 3.62 -8.38; C 6.90 2.54 5.92; Si -4.36 0.37 -8.38; Si -2.48 3.61 -8.38; Co 6.89 4.69 -4.57; Si -0.60 -1.80 9.32; Si 1.27 1.45 9.32; Co -4.36 -3.97 -7.60; C -6.77 -3.50 5.91; Si -2.48 1.45 9.32; C 6.10 4.86 5.92; Si 1.27 -0.71 -9.90; Co -0.60 0.37 9.98; Si 3.15 -1.80 9.32; Si -2.48 -0.71 -9.90; Si -0.60 2.54 -9.90; Si 5.03 3.62 -8.38; Si -4.36 -1.80 9.32; Si -0.60 4.70 9.32; Co 1.28 -2.88 9.98; Co 3.15 0.37 9.98; Co 6.90 2.53 -7.60; Co -2.48 -2.88 9.98; Si -0.60 -3.96 -9.90; Si 3.15 2.54 -9.90; Si 5.03 1.45 9.32; Co 1.28 3.62 9.98; Si 6.90 4.70 -6.87; Si -6.23 -2.88 -8.38; Co -4.35 0.37 9.98; Co -2.48 3.62 9.98; Si 3.15 4.70 9.32; Si 3.15 -3.96 -9.90; Si 5.03 -0.71 -9.90; Si -4.36 -3.96 -9.90; Co 5.03 3.62 9.98; Co -6.23 -2.88 9.98; Si 6.90 2.54 -9.90; Si 6.90 4.70 9.32"}, "run_times": ["r²SCAN+rVV10 stresses of the perfect crystal, for its lattice, in the DFT code (3 atoms): 8 s on 16 vCPUs (AMD EPYC).", "relaxations with the learned potential PET-MAD, which propose the guest's sites, 3 runs (96 to 192 atoms): 217 to 880 s each on 16 vCPUs (AMD EPYC, Intel Xeon).", "r²SCAN+rVV10 relaxation, 17 runs (96 to 193 atoms): 77 to 3,864 s each on 8 vCPUs (AMD EPYC, Intel Xeon).", "r²SCAN+rVV10 single point, with a search for lower electronic states, in the DFT code, 2 runs (96 to 97 atoms): 599 to 682 s each on 8 vCPUs (AMD EPYC, Intel Xeon).", "rev-vdW-DF2 stresses of the perfect crystal, for its lattice, in the DFT code (3 atoms): 11 s on 16 vCPUs (AMD EPYC).", "rev-vdW-DF2 single point, with a search for lower electronic states, in the DFT code, 2 runs (96 to 97 atoms): 294 to 494 s each on 8 vCPUs (Intel Xeon).", "RPBE+D4 stresses of the perfect crystal, for its lattice, in the DFT code (3 atoms): 8 s on 16 vCPUs (AMD EPYC).", "RPBE+D4 single point, with a search for lower electronic states, in the DFT code, 2 runs (96 to 97 atoms): 179 to 215 s each on 8 vCPUs (AMD EPYC).", "r²SCAN+rVV10 single point, with a search for lower electronic states, in the DFT code (192 atoms): 673 s on 16 vCPUs (AMD EPYC).", "r²SCAN+rVV10 single point, with a search for lower electronic states, in the DFT code, 8 runs (192 to 193 atoms): 30 to 89 s each on one H200.", "rev-vdW-DF2 single point, with a search for lower electronic states, in the DFT code, 5 runs (192 to 193 atoms): 23 to 42 s each on one H200.", "RPBE+D4 single point, with a search for lower electronic states, in the DFT code, 5 runs (192 to 193 atoms): 22 to 37 s each on one H200."]}